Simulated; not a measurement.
{"formula": "Zr4NbC5", "space_group": "I4/mmm", "property": "plasma frequency and Fermi velocity", "method": {"name": "r²SCAN", "program": "The DFT code and BoltzTraP2 26.3.1", "known_error": "In our tests on 28 metals, its plasma frequencies missed the measured ones by 13% in the median and were mostly too high, most of all in the magnets Fe and FeSn, at 1.7 and 2.6 times the measured."}, "notes": ["BoltzTraP2 interpolated the bands from 2436 irreducible k-points. The sums over the Fermi surface are at 300 K, without spin–orbit coupling. The plasma frequency is Drude's, unscreened. All electrons are taken to have one mean free path λ, which isn't calculated. Correlations that make electrons heavier are left out."], "structure": {"cell": {"a": 3.3, "c": 23.276}, "sites": [["Zr", "4e", 0, 0, 0.1995], ["Zr", "4e", 0, 0, 0.4015], ["Nb", "2a", 0, 0, 0], ["C", "2b", 0, 0, 0.5], ["C", "4e", 0, 0, 0.0963], ["C", "4e", 0, 0, 0.3007]], "relaxed_in": "r²SCAN", "starting_structure": "a calculated one, made by putting other elements into a structure from the Materials Project or the Crystallography Open Database and relaxing it with the learned potential PET-OMat"}, "values": {"plasma_frequency_eV": 4.28, "rms_fermi_velocity_1e5_m_per_s": 6.59, "resistivity_times_mean_free_path_1e-16_ohm_m2": 18.0, "lowest_plasma_frequency_eV": 4.17, "highest_plasma_frequency_eV": 4.5, "resistivity_times_mean_free_path_along_best_axis_1e-16_ohm_m2": 16.8, "resistivity_times_mean_free_path_along_worst_axis_1e-16_ohm_m2": 18.7}, "ground_state": {"method": "r²SCAN", "program": "dft", "energy_above_hull_meV_per_atom": 17, "magnetic_order": "none"}, "notes_on_the_results": {"notes": ["The plasma frequency is 4.17 eV in the ab plane and 4.50 along c, with a root mean square of 4.28.", "The resistivity times λ is 18.7 × 10⁻¹⁶ Ω m² in the ab plane and 16.8 along c, with a harmonic mean of 18.0."]}, "run_times": {"this_property": ["r²SCAN single point with band energies (10 atoms, 400 k-points, bands at 72 k-points): 10 s on 4 vCPUs (AMD EPYC).", "r²SCAN single point with band energies, 9 runs (10 atoms, 400 k-points): from 7 s (bands at 157 k-points) to 19 s (bands at 1,218 k-points) on 16 vCPUs (AMD EPYC), summing to 1.7 min.", "BoltzTraP2, band interpolation and Boltzmann transport, 5 runs (10 atoms): from 9 s (7 bands, 72 irreducible k-points) to 47 s (8 bands, 2,436 irreducible k-points) on 4 vCPUs (AMD EPYC), summing to 90 s.", "Together these used 34 vCPU-minutes."]}}